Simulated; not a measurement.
{"formula": "CoCl2", "space_group": "R-3m", "property": "orbital make-up of the electronic states", "method": {"name": "r²SCAN+U+rVV10 (U = 2.3 eV on Co), with Löwdin's projections of the states", "program": "our DFT code", "known_error": "In our tests on eleven compounds of Cr to Ni, VASP's U, which acts on other orbitals than our DFT code's, gave the d states 1 to 9 points more of the valence edge, in one made the lowest empty state another band's, and moved the d states' centre up by up to 0.4 eV and the anion's p down by up to 0.6 in the five where those were compared, while another choice of orbitals often changes a share by 10 to 60% of itself."}, "notes": ["Our DFT code projects the states on free atoms' orbitals, made orthogonal by Löwdin's method, and our own script averages over energy, so counts and shares are approximate.", "A shell's centre is the mean energy of the middle 80% of its filled states, over all its element's atoms, and its marks are the means around their 10% and 90% points. Its count includes its share of the bonds, so a formally empty shell has one too.", "Energies are from the valence-band top, and states are counted down to −12 eV, or −17 for Cl 3p. A shell may have gaps between its marks, so its centre is a mean and needn't be a level. Weight in a distant band can pull a mark far out, and the centre too.", "The U lowers the filled states of the shell that it acts on and raises the empty ones, so these figures depend on its size.", "The shares of the highest filled and the lowest empty state are means over any states that are degenerate with them. Those within 0.3 eV can differ, since a flatter band nearby can outweigh that state.", "The rest of the states lies in shells that aren't named, such as most elements' outer s, or in no orbital, as between the atoms. Most metals' empty p shells aren't projected on, so their neighbours' counts and shares take in part of that weight.", "The remaining notes are on the crystal's structure and ground state.", "In our tests on five chlorides and bromides, the gap in r²SCAN with a U was up to 1.5 eV too narrow.", "r²SCAN+U+rVV10 can choose the wrong magnetic order, or give one to a crystal that really has none."], "caution": "The crystal's structure or ground state is in some doubt; see the notes after the results.", "structure": {"cell": {"a": 3.555, "c": 17.174}, "sites": [["Co", "3a", 0, 0, 0], ["Cl", "6c", 0, 0, 0.2559]], "relaxed_in": "r²SCAN+U+rVV10 (U = 2.3 eV on Co)", "starting_structure": "a measured one from the Crystallography Open Database"}, "values": {"filled_shells": {"Co 3d": {"electrons_per_atom": 7.2, "centre_eV": -2.87, "lower_mark_eV": -4.8, "upper_mark_eV": -0.5}, "Cl 3p": {"electrons_per_atom": 5.6, "centre_eV": -2.21, "lower_mark_eV": -4.4, "upper_mark_eV": -0.4}}, "shares_within_0.3_eV_of_the_valence_band_top_percent": {"Cl 3p": 79, "Co 3d": 21, "the rest": 1}, "shares_within_0.3_eV_of_the_conduction_band_bottom_percent": {"Co 3d": 96, "Cl 3p": 2, "the rest": 2}, "shares_of_the_highest_filled_state_percent": {"Cl 3p": 80, "Co 3d": 19}, "shares_of_the_lowest_empty_state_percent": {"Co 3d": 98, "the rest": 2}}, "ground_state": {"method": "r²SCAN+U+rVV10", "program": "our DFT code", "energy_above_hull_meV_per_atom": 0, "magnetic_order": "antiferromagnetic"}, "notes_on_the_results": {"notes": ["The remaining notes are on the crystal's structure and ground state.", "The electrons with a U may settle in several states, and this is the lowest that a search found in this cell."]}, "run_times": {"this_property": ["Our DFT code, r²SCAN+U+rVV10 single point with density of states (6 atoms, 8×8×8 k-mesh, 18×18×18 k-mesh for the density of states, spin-polarised): 20 s on 16 vCPUs (AMD EPYC)."]}}